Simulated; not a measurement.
{"formula": "Sr8Sb5Br", "space_group": "I-4", "property": "electric field gradients and quadrupole couplings", "method": {"name": "r²SCAN+rVV10", "program": "dft", "known_error": "In our tests on 74 crystals, 83 quadrupole couplings of various elements lay typically 10% from the measured ones, and within 25% four times in five, though small ones can be far off."}, "notes": ["The gradients are for atoms at rest. Vzz is the tensor's principal value of largest size. A coupling is the size of eQVzz/h, for the isotope's tabulated quadrupole moment Q (Stone, IAEA, INDC(NDS)-0833, 2021). A site's number counts its element's sites in the structure's order.", "Spin–orbit coupling is left out, which can move the gradients at and beside Sb. In our tests it moved some heavy elements' by next to nothing, and Bi's in Bi₂Se₃ by over half.", "The remaining notes are on the crystal's structure and ground state.", "The gap in r²SCAN+rVV10 is typically 20 to 30% too narrow, by our tests.", "With spin–orbit coupling a gap in r²SCAN+rVV10 is usually too narrow, so it needn't be nearer the real one than the gap without."], "caution": "Some of these results are doubtful; see the notes after them.", "values": {"sites": {"Sr1": {"Vzz_1e21_V_per_m2": 6.15, "asymmetry": 0.48, "isotope": "87Sr", "quadrupole_coupling_size_MHz": 45.3, "highest_NQR_line_MHz": 7.41}, "Sr2": {"Vzz_1e21_V_per_m2": 4.82, "asymmetry": 0.22, "isotope": "87Sr", "quadrupole_coupling_size_MHz": 35.5, "highest_NQR_line_MHz": 5.9}, "Sb1": {"Vzz_1e21_V_per_m2": 6.77, "asymmetry": 0.0, "isotope": "121Sb", "quadrupole_coupling_size_MHz": 88.9, "highest_NQR_line_MHz": 26.7}, "Sb2": {"Vzz_1e21_V_per_m2": 6.54, "asymmetry": 0.85, "isotope": "121Sb", "quadrupole_coupling_size_MHz": 85.8, "highest_NQR_line_MHz": 23.3}, "Br": {"Vzz_1e21_V_per_m2": -0.28, "asymmetry": 0.0, "Vzz_axis": "along c", "isotope": "79Br", "quadrupole_coupling_size_MHz": 2.07, "highest_NQR_line_MHz": 1.03}}}, "structure": {"cell": {"a": 9.913, "c": 9.979}, "sites": [["Sr", "8g", 0.0715, 0.1727, 0.3003], ["Sr", "8g", 0.0758, 0.3158, 0.9323], ["Sb", "2a", 0, 0, 0], ["Sb", "8g", 0.1309, 0.2495, 0.6173], ["Br", "2c", 0, 0.5, 0.25]], "relaxed_in": "r²SCAN+rVV10", "starting_structure": "a calculated one from the Alexandria database"}, "ground_state": {"method": "r²SCAN+rVV10", "program": "dft", "energy_above_hull_meV_per_atom": 7, "magnetic_order": "none"}, "notes_on_the_results": {"notes": ["By Löwdin's projections, Br's p orbital along the axis of Vzz holds 1.80 electrons, and the two across it 1.79 each on average. These counts move charge from anions to cations, so they compare only between sites with like neighbours, and to about 0.03 electron. In our tests an imbalance of under 0.2 electron followed the gradient poorly.", "Where the asymmetry is near 1, Vzz's sign and axis say little."]}, "run_times": {"this_property": ["r²SCAN+rVV10 single point with electric field gradients (14 atoms, 96 k-points): 12 s on 16 vCPUs (AMD EPYC).", "r²SCAN+rVV10 single point (14 atoms, 96 k-points): 15 s on 16 vCPUs (AMD EPYC).", "Together these used 7.2 vCPU-minutes."]}}